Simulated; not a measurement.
{"formula": "CdZn4Se5", "space_group": "I-4m2", "property": "large polarons", "method": {"name": "r²SCAN, by Fröhlich's model and Feynman's solution of it, from the band masses, the Born charges and the vibrations at Γ", "program": "dft", "known_error": "In our tests on six simple semiconductors and halides, the electrons' coupling lay within 20% of the value that follows from measurements in five (listed by Devreese, arXiv:cond-mat/0004497) and was half of it in CuCl (whose measured phonon we took from memory), and holes, edges of d or f bands and compounds of Pb, Bi or Po weren't tested."}, "notes": ["Spin–orbit coupling is left out. Where an edge is made of the levels of Se, other than s levels, it can change that carrier's mass severalfold, and the other values change with the mass.", "Masses are in electron masses, at the polar phonons' energy from each band edge, and α is the Fröhlich coupling. The model leaves out short-range forces, which can trap a carrier whatever its α.", "Here k is in the reciprocal vectors of the cell that is given.", "The remaining notes are on the crystal's structure and ground state.", "The gap in r²SCAN is typically 20 to 30% too narrow, by our tests."], "caution": "The crystal's structure or ground state is in some doubt; see the notes after the results.", "values": {"electron_frohlich_coupling": 0.389, "electron_polaron_binding_meV": 11, "electron_polaron_mass_m_e": 0.13, "hole_frohlich_coupling": 0.852, "hole_polaron_binding_meV": 25, "hole_polaron_mass_m_e": 0.74, "mean_longitudinal_polar_phonon_meV": 29}, "structure": {"cell": {"a": 4.058, "c": 28.981}, "sites": [["Cd", "2a", 0, 0, 0], ["Zn", "4e", 0, 0, 0.2019], ["Zn", "4e", 0, 0, 0.3944], ["Se", "2c", 0, 0.5, 0.25], ["Se", "4f", 0, 0.5, 0.0578], ["Se", "4f", 0, 0.5, 0.6538]], "relaxed_in": "r²SCAN", "starting_structure": "a calculated one from the Materials Project"}, "ground_state": {"method": "r²SCAN", "program": "dft", "energy_above_hull_meV_per_atom": 9, "magnetic_order": "none"}, "notes_on_the_results": {"notes": ["ε∞ is 6.48 and ε₀ is 9.71, and 1/ε∞ − 1/ε₀, as a mean over directions, is 0.0514. The longitudinal polar modes that screen most lie at about 30 meV.", "Electrons, at Γ: the conductivity mass is 0.12, and α uses ⟨√m⟩² = 0.12. Summed over the polar modes, α is 0.39, and with a mean phonon of 29 meV the length √(ħ/2mω) is 33.2 Å. The polaron is bound by 11.2 meV, and its mass is 0.13.", "Holes, at Γ: the conductivity mass is 0.62, and α uses ⟨√m⟩² = 0.58, over 2 bands. Summed over the polar modes, α is 0.85, and with a mean phonon of 29 meV the length √(ħ/2mω) is 15.2 Å. The polaron is bound by 24.8 meV, and its mass is 0.74. With the band's anisotropy, the coupling adds to the polaron's mass, to first order, as α = 0.99 would in a round band. By direction and band, the masses run from about 0.11 to 3.1 or more, so one mass stands for them only roughly. Another valley at a point near k = (0.09, 0.09, 1), 0.07 eV further from the gap, is left out.", "Each band within 0.12 eV of an edge is calculated out to 0.4 Å⁻¹ from it, and interpolated smoothly between the calculated directions. The conductivity mass is from the carriers' mean squared speed in those bands, by Boltzmann's weights. Their kT is set to two fifths of the phonons' energy, so that a parabolic band's current would be carried at that energy.", "For the coupling and the range of masses, a band is taken as a parabola in each direction, which understates α and the polaron's mass where it flattens further out. Where it doesn't reach the phonons' energy, the parabola is fitted where it comes nearest to that, and is rough. In the coupling, a split-off band counts by its Boltzmann factor at 300 K, or is left out if it's over 0.04 eV away and flat in some direction. A polaron's mass is the conductivity mass times the factor that Feynman's whole solution gives for the ellipsoid that best fits its band.", "The remaining notes are on the crystal's structure and ground state.", "Learned potentials relaxed some other structures of this formula and put them higher, and DFT didn't calculate them, so one may still be lower."]}, "run_times": {"this_property": ["r²SCAN DFPT Γ-point phonons, permittivity and Born charges with their ground state (10 atoms, 81 k-points, 400-point k-mesh for the field's response in a reduced basis): 9.5 min on 16 vCPUs (AMD EPYC).", "r²SCAN single point with band energies, 3 runs (10 atoms, 49 k-points): from 15 s (bands at 7 k-points) to 32 s (bands at 49 k-points) on 4 vCPUs (AMD EPYC), summing to 64 s.", "Together these used 2.6 vCPU-hours."]}}